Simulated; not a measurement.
{"material": "amorphous Al₄₇Si₄₀Sr₁₃ oxynitride with 18% N", "family": "silicate, aluminate and oxynitride glasses", "design": {"Al": 47, "Mg": 0, "Sr": 13, "La": 0, "Y": 0, "Sc": 0, "Ta": 0, "Ti": 0, "nitrogen": 18}, "nominal_atomic_percent": {"Al": 18.8, "Si": 16.0, "Sr": 5.2, "O": 49.2, "N": 10.8}, "method": "A learned potential (a NEP fitted to r²SCAN) cooled 16 melts of about 400 atoms from 3654 K at 7 K/ps in LAMMPS. Anions were kept from pairing in the melts, and any percentage of N in the name is of the anions. The densities and neighbours are the potential's, at 300 K, over the 16 that stayed amorphous. The mean coordination counts the anions around a cation, which lie within 2.4 Å of Al, 2.1 Å of Si and 3.3 Å of Sr, or 0.1 Å more for nitrogen. The neighbours are counted in the same way. The rest are means over small cells, which the potential quenched faster. r²SCAN in the DFT code relaxed the atoms without spin, in a cell whose volume the potential had set, and HSE06 was run on the result. A gap lies between a cell's highest filled and lowest empty levels at Γ, so tail and defect states count. The formation energy is from the elements' crystals and O₂ and N₂ molecules, with no correction. The quench is many orders of magnitude faster than any real melt's, and the glass has no hydrogen or pores, so a deposited film may be denser or lighter. This composition may crystallise, unmix or lose nitrogen when it is really melted.", "check_against_measurements": {"summary": "This method's density was compared with 56 measurements on bulk silicate, aluminate and oxynitride glasses, of which 23 were new after the potential's last refit. It was 4% low on average and 11% low at worst, in the only glass with Ta, and a change between two glasses was off by 3.7% (root mean square). Only one glass had Ti, and every one with nitrogen also had Mg, Sr, Sc, Y or La. The number density is the same quantity over the known mean mass, so it has the same errors. No deposited film was compared, and nor was any gap, formation energy or coordination number.", "properties": {"density": {"bar": "met", "least_change_taken_as_resolved": "8%"}, "number density": {"bar": "met", "least_change_taken_as_resolved": "8%"}}}, "density_g_per_cm3": {"mean": 2.996, "standard_error": 0.012}, "atoms_per_nm3": {"mean": 76.754, "standard_error": 0.319}, "mean_coordination": {"mean": 4.536, "standard_error": 0.015}, "formation_energy_ev_per_atom": {"mean": -2.708, "standard_error": 0.013}, "r2scan_gap_ev": {"mean": 3.317, "standard_error": 0.171}, "hse06_gap_ev": {"mean": 4.225, "standard_error": 0.174}, "each_glass_density_g_per_cm3": [2.938, 3.017, 3.05, 3.01, 3.002, 3.082, 2.921, 2.999, 3.009, 2.963, 3.034, 3.0, 2.936, 2.933, 2.973, 3.073], "neighbours": {"Al": {"O": {"number": 3.417, "distance_angstrom": 1.804}, "N": {"number": 0.771, "distance_angstrom": 1.889}}, "Si": {"O": {"number": 2.845, "distance_angstrom": 1.644}, "N": {"number": 1.157, "distance_angstrom": 1.72}}, "Sr": {"O": {"number": 6.489, "distance_angstrom": 2.729}, "N": {"number": 0.949, "distance_angstrom": 2.895}}}, "small_cells": {"asked": 6, "relaxed": 6, "with_hse06": 6, "whose_relaxation_ended_early": 0, "with_crystalline_order": 0}, "run_times": ["a learned potential's quench at 7 K/ps in LAMMPS, 4 melts to a run, 4 runs (398 to 400 atoms): 3,796 to 3,887 s each on 4 vCPUs (AMD EPYC).", "a learned potential's quench of 6 small cells in LAMMPS (80 atoms): 242 s on 4 vCPUs (AMD EPYC).", "r²SCAN relaxation, 6 runs (78 to 82 atoms): 21 to 42 s each on 16 vCPUs (AMD EPYC, Intel Xeon).", "r²SCAN single point, 6 runs (78 to 82 atoms): 5 to 13 s each on 16 vCPUs (AMD EPYC, Intel Xeon).", "HSE06 single point, 6 runs (78 to 82 atoms): 12 to 54 s each on 16 vCPUs (AMD EPYC, Intel Xeon)."]}